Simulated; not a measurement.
{"formula": "Rb2O2H2SeCl4", "space_group": "Cmc2_1", "property": "lattice thermal conductivity", "of": {"temperature_K": 600}, "method": {"name": "the phonons' Boltzmann equation with three-phonon, four-phonon and isotope scattering, and wave-like tunnelling between branches, on forces from r²SCAN", "program": "The DFT code, phono3py 4.13 and FourPhonon 1.3, with our own scripts for the force constants", "known_error": "In our tests near 300 K, some in PBEsol, crystals that were too anharmonic for this method or had imaginary modes came out at 0.3 to 4 times the measured value."}, "notes": ["An element's sites are numbered in the order in which the structure lists them.", "Wavevectors q are in the reciprocal axes of the conventional cell.", "The remaining notes are on the crystal's structure and ground state.", "The gap in r²SCAN is typically 20 to 30% too narrow, by our tests."], "caution": "Some of these results are doubtful; see the notes after them.", "structure": {"cell": {"a": 10.445, "b": 9.981, "c": 9.229}, "sites": [["Rb", "8b", 0.2141, 0.2411, 0], ["O", "4a", 0, 0.04, 0.9975], ["O", "4a", 0, 0.4546, 0.9498], ["H", "4a", 0, 0.0035, 0.4041], ["H", "4a", 0, 0.0331, 0.5663], ["Se", "4a", 0, 0.4876, 0.7785], ["Cl", "4a", 0, 0.2421, 0.7017], ["Cl", "4a", 0, 0.2654, 0.2897], ["Cl", "8b", 0.2376, 0.4955, 0.7492]], "relaxed_in": "r²SCAN", "starting_structure": "a measured one from the Crystallography Open Database"}, "values": {"conductivity_W_per_m_K": null}, "ground_state": {"method": "r²SCAN", "program": "dft", "energy_above_hull_meV_per_atom": 0, "magnetic_order": "none"}, "notes_on_the_results": {"notes": ["The conductivity isn't settled, since in displacements as large as thermal motion's at 600 K the cubic forces are 35.7% of the harmonic ones, and we trust force constants of the lattice at rest only up to 30%. The fitted force constants give no imaginary phonon.", "Its phonons' widths are on average 97.5% of their frequencies, counting none as over 100%, where we trust this perturbation theory only up to 8%. Without four-phonon scattering, whose calculated rates are unsure once they are so high, the mean width would be 20.2%. The solution itself came to 0.68 W/(m K), as a mean over directions. That and the figures below may be far off, and count as no values. In our tests, crystals that were too anharmonic mostly came out at 0.4 to 0.9 times their measured conductivities, but CuI at 4 times. The force constants were fitted to the forces in 70 randomly displaced supercells, with Born charges found by perturbation theory with r²SCAN.", "By direction, the solution came to 0.06 W/(m K) along a, 0.66 along b and 1.32 along c.", "The heat capacity is 1.70 MJ/(m³ K). In displacements as large as classical thermal motion's, the cubic forces are 36% of the harmonic ones. The strongest bonds set that figure, which says little of a loosely held atom. Over all the modes, most of which carry little heat, the phonons' widths are on average 97.5% of their frequencies, and would be 20.2% without four-phonon scattering. Four-phonon collisions make 92% of the scattering of those that carry the heat.", "Half of the heat is carried by phonons below 25 cm⁻¹, and nine tenths below 191, in a spectrum that reaches 3803 and whose widest gap runs from 1623 to 3686. Half is carried by free paths of over 0.13 nm, in modes that hold 0.64% of the heat capacity. Half is carried by phonons that are faster than 1.5 km/s, and half by those that live longer than 0.08 ps. These medians follow whichever modes still carry the heat, so more scattering can raise them. Those figures are of the mean over directions. In the worst one, half of the heat is carried by modes that hold 0.28% of the heat capacity, and the carriers' velocities have a median component that way of 1.2 km/s, and their lifetimes a median of 0.08 ps. In the best, those are 0.20%, 1.3 km/s and 0.13 ps.", "By frequency, in steps of 100 cm⁻¹ from zero, the shares of the heat are 86, 4, 1, 0, 0, 0, 0, 0, 0 and 9%. By branch, counted from the lowest at each wavevector, the first 6 carry 25, 30, 15, 2, 1 and 1%, and the other 60 together 26%.", "These are the 8 modes with the largest shares of the heat on this mesh of 250 wavevectors, each with its number of equivalent wavevectors, its frequency, speed and lifetime, and their joint share: branch 2 at q = (0, 0, 1/5), ×2, 13 cm⁻¹, 1.8 km/s, 0.82 ps, 8.9%; branch 3 at q = (0, 0, 1/5), ×2, 22 cm⁻¹, 2.9 km/s, 0.14 ps, 4.0%; branch 1 at q = (1/5, 0, 1/5), ×4, 15 cm⁻¹, 1.5 km/s, 0.25 ps, 3.1%; branch 3 at q = (1/5, 0, 1/5), ×4, 27 cm⁻¹, 2.6 km/s, 0.07 ps, 2.6%; branch 1 at q = (1/5, 0, 0), ×2, 12 cm⁻¹, 1.7 km/s, 0.28 ps, 2.5%; branch 2 at q = (1/5, 0, 0), ×2, 12 cm⁻¹, 1.8 km/s, 0.28 ps, 2.5%; branch 1 at q = (1/5, 1/5, 1/5), ×8, 18 cm⁻¹, 1.4 km/s, 0.12 ps, 2.4%; branch 2 at q = (1/5, 0, 1/5), ×4, 18 cm⁻¹, 1.8 km/s, 0.12 ps, 2.3%. The modes nearest Γ also stand for the longer waves that the mesh misses, so their shares, and those of the lowest frequencies, depend on the mesh. The four-phonon rates are sampled at random, so the lifetime and share of a mode that is scattered mostly that way can be far off.", "It would be 20% higher without four-phonon scattering, the same with one isotope of each element, and the same by relaxation times. Tunnelling between modes gives 99% of it, or 0.67 W/(m K), which is left out of the shares of the heat above. In grains of 100 nm, whose walls scatter every phonon, it is 0.68 W/(m K), or 100% as much. That includes 0.67 W/(m K) of tunnelling, which was calculated again with the walls' scattering added to the modes' widths. Of the heat in those grains, tunnelling aside, half is carried below 25 cm⁻¹ and nine tenths below 196, and the lowest three branches carry 71%. With tunnelling, the conductivity within such a grain is 0.06 W/(m K) along a, 0.66 along b and 1.32 along c. Tunnelling isn't calculated again for the mean values without four-phonon scattering and with one isotope of each element, but is held at 0.67 W/(m K).", "By the fitted force constants, the lowest optical mode at Γ is 34 cm⁻¹, with 72% of its kinetic energy on Rb and 22% on Cl (20% on Cl3); and the lowest mode of the waves that double the cell, at q = (0, 0, 1/2), is 26 cm⁻¹, moving the atoms mostly along a, with 47% of its kinetic energy on Rb, 31% on Cl (16% on Cl3) and 14% on Se. Under 40 cm⁻¹ the fit can be off by tens of cm⁻¹, and can hide a weak instability. A mode can be low because its atoms are heavy, so these shares needn't show which atom is held most loosely.", "At 600 K its phonons are strongly damped. Heat then also shifts their frequencies, which is left out, and can change the value by a third or more. The widths and the four-phonon share may be too high, and the conductivity too low, since the crystal has stiff bonds, with phonons up to 3803 cm⁻¹, and where such bonds swing, as in a molecular ion, this method can overstate four-phonon scattering. Hydrogen's zero-point motion is large, and its effect on the force constants is left out. In our test, r²SCAN gave LiH 1.5 times its measured conductivity, and NaH 3 times a pressed pellet's.", "A separate calculation of its harmonic spectrum, by frozen waves, found no imaginary mode at its own wavevectors."]}, "run_times": {"this_property": ["Drawing of randomly displaced supercells: 2 s on 4 vCPUs (AMD EPYC).", "r²SCAN single point, 64 runs: from 8 s (88 atoms, 2 k-points) to 29 s (110 atoms, 6 k-points) on 16 vCPUs (AMD EPYC), summing to 15 min.", "r²SCAN single point, 10 runs (66 atoms, 2 k-points): 19 to 24 s each on 4 vCPUs (AMD EPYC), summing to 3.6 min.", "r²SCAN DFPT permittivity and Born charges with their ground state (22 atoms, 32 k-points, further k-points of its own for the field's response): 21 s on 16 vCPUs (AMD EPYC).", "phono3py and FourPhonon, phonon Boltzmann transport with three-phonon scattering and randomly sampled four-phonon processes, after a fit of force constants to given forces (22 atoms, 250 three-phonon q-points): 8.3 min on 16 vCPUs (AMD EPYC).", "Together these used 6.5 vCPU-hours."]}}